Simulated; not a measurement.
{"formula": "WTeS", "space_group": "F-43m", "property": "band gap", "method": {"name": "HSE06, without phonons or spin–orbit coupling", "program": "dft", "known_error": "In our tests HSE06 left no gap in two magnets that are measured to have one of about 1 eV or more."}, "notes": ["The calculation keeps the crystal's symmetry, so it could miss a gap that needs orbitals or charges to order, or atoms to pair.", "Spin–orbit coupling, which is left out, can open a gap in a partly filled 4d or 5d shell.", "An atomic sphere holds only a third to three quarters of a 4d or 5d ion's spin."], "caution": "The crystal's structure or ground state is in some doubt; see the notes after the results.", "values": {"band_gap_eV": 0.0, "sizes_of_the_largest_moments_within_atomic_spheres_μB": {"W": 0.26}}, "structure": {"cell": {"a": 10.289}, "sites": [["W", "16e", 0.0973, 0.0973, 0.0973], ["Te", "16e", 0.3708, 0.3708, 0.3708], ["S", "16e", 0.8714, 0.8714, 0.8714]], "relaxed_in": "r²SCAN", "starting_structure": "a calculated one from the Alexandria database"}, "ground_state": {"method": "r²SCAN", "program": "dft", "energy_above_hull_meV_per_atom": 78, "band_gap_eV": 0.0, "band_gap_with_spin_orbit_eV": 0.0, "magnetic_order": "ferromagnetic"}, "notes_on_the_results": {"notes": ["It isn't counted as a half-metal in HSE06: the minority spin has a gap of 0.17 eV, but the Fermi level lies at or beyond its upper edge.", "The remaining notes are on the crystal's structure and ground state.", "DFT often gives a metal weak moments that the real one lacks, so this one's may not be real.", "The moments vanish in a run with spin–orbit coupling, so the magnetic order that is given may exist only without it."]}, "run_times": {"this_property": ["HSE06 single point with band energies (12 atoms, 4×4×4 k-mesh, bands at 4 k-points, spin-polarised): 97 s on 16 vCPUs (AMD EPYC).", "HSE06 single point with band energies (12 atoms, 4×4×4 k-mesh, bands at 4 k-points, spin-polarised): 73 s on 32 vCPUs (AMD EPYC).", "PBEsol+U single point, 2 runs (12 atoms, 2×2×2 k-mesh, spin-polarised): 8 to 9 s each on 4 vCPUs (AMD EPYC).", "PBEsol+U search for the lowest filling of the orbitals (12 atoms, 2×2×2 k-mesh, spin-polarised, light settings): 69 s on 4 vCPUs (AMD EPYC).", "PBEsol+U single point, 2 runs (12 atoms, 2×2×2 k-mesh, spin-polarised): 8 to 13 s each on 4 vCPUs (AMD EPYC).", "Together these used 72 vCPU-minutes."]}}